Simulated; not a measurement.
{"reaction": "[Zn(H₂O)₆]²⁺ + C₂H₃O₃⁻ ⇌ [Zn(C₂H₃O₃)(H₂O)₄]⁺ + 2 H₂O", "what": "Binding of C₂H₃O₃⁻, to give Zn(II) with 1 × glycolate, at a net charge of +1", "ligand": {"name": "glycolate", "as_a_neutral_molecule": "C₂H₄O₃", "SMILES_without_its_movable_protons,_and_with_its_donors_numbered": "[O-:1]CC([O-:2])=[O:3]"}, "about": "An equilibrium in water at 25 °C and infinite dilution, of the sort that decides what wet etches, cleans and polishes dissolve and keep in solution. A complex here has one central atom, and is given in its lowest form found, with whatever number of bound waters that has. Ions and ligands are crossed to fill series, so many of these species would really precipitate, polymerise or react further, or form too slowly to be seen, and none of that is considered.", "series": ["Binding of C₂H₃O₃⁻, to give M(II) with 1 × glycolate, at a net charge of +1", "Binding of L, with a charge of −1, to give Zn(II) with 1 × L, at a net charge of +1", "Binding of C₂H₃O₃⁻, to give Zn(II) with n × glycolate, at a net charge of +2 − n"], "method": {"solvent": "There are two models of the water, both inside a continuum. The fuller one gives each solute 12 explicit outer waters, beyond any that are bound to its centre. The other has no outer waters. The continuum has no hydrogen bonds, and hydrates small or highly charged ions too weakly, so without outer waters a reaction that neutralises charge is often too favourable by many powers of ten.", "structures": "The learned potential OrbMol-v2, with a cheap continuum and corrections from DFT, searched the number of bound waters, the donors, the protons' places, the shape and the conformation. The lowest forms were then relaxed in B3LYP-D4 by PySCF, in C-PCM water with SMD's radii, with def2-SVP on H to F, def2-TZVP on heavier atoms (less the main groups' f functions), and diffuse functions on N, chalcogens and halogens. They were ranked by their free energy in ωB97M-V, the main method, less 8 kJ/mol for each bound water, which is our estimate of its gain from outer waters. The lowest was given outer waters, as were any close second and any likely form with one or two more bound waters, which may last only among outer ones. The lowest of those was then taken, by that method and the potential's vibrations, or by DFT's own where those were in doubt. It's used in every method. The model with no outer waters uses the form from which that cluster was begun, which needn't be its own lowest. Except under its clusters, a species is described below as it is with no outer waters.", "outer_waters": "The learned potential searched about 250 arrangements of the outer waters on that form, and B3LYP-D4 relaxed the whole of the likeliest cluster in which the solute keeps its protons and ligands. Its vibrations are from one-sided differences of DFT's forces, less the potential's estimate of their anharmonic error. A solute X has the chemical potential of X(H₂O)₁₂, less that of (H₂O)₁₂ at a twelfth of the liquid's concentration. One minimum so stands for the liquid's many arrangements. Bound waters may come off as it relaxes, which leaves more than 12 outer ones, and those further ones are subtracted at water's own chemical potential. The solute's conformation isn't searched again among the waters, so it may keep an inner hydrogen bond that they would really open. A free ligand, or an ion with only water's ligands, usually has the mean of two or three independent searches. Any CCSD(T) value with outer waters is ωB97M-V's, plus what CCSD(T) changes in the reaction without them, in which each proton is for this counted as H₃O⁺ less H₂O. There is none if a species has another form among the waters.", "free_energies": "All methods share the terms for nuclear motion: a rigid rotor with B3LYP-D4's unscaled harmonic vibrations, from differences of its forces, with Grimme's free-rotor entropy for modes under about 100 cm⁻¹. Small imaginary wavenumbers, which waters' nearly free turns often give, count as real. The terms include the spin's multiplicity and the symmetry number, which for a complex and its clusters is that of its donors on the nearest ideal polyhedron, halved if it's chiral and its ligand isn't. A linear complex has the whole molecule's, if that is larger. Other forms, conformers and orbital degeneracy aren't counted. Solutes are at 1 mol/L, and water is the pure liquid.", "energies": "Final energies are single points by PySCF, in the def2-TZVPD basis with density fitting, in SMD's continuum of water at 25 °C, with SMD18's radii for Br and I and at least 2 Å for each metal. Elements past Kr have def2's scalar-relativistic core potentials, and there is no other relativity, no spin–orbit coupling and no counterpoise correction. The second continuum is C-PCM, with 1.2 times the van der Waals radii (1.32 Å for H, and at least 2.4 Å for metals) and no surface tensions. The values in a vacuum are on the same structures. There most ions with two or more negative charges don't bind their last electrons, which only the basis holds in. CCSD(T) is a composite estimate of its basis limit in a vacuum, with ωB97M-V's solvation energy added: Hartree–Fock in quadruple zeta, MP2's correlation extrapolated from triple and quadruple zeta (both by PySCF), and Psi4's DLPNO-CCSD(T) less its local MP2 in triple zeta, with its normal cut-offs, but for a tight one on pairs and looser ones on triples. The bases are jun-cc-pV(n+d)Z for H, B to F and Al to Cl, cc-pwCVnZ for the d block, and aug-cc-pwCVnZ less its highest diffuse shell for the heavier p block, with core potentials from Cu on. The d block's outer cores and the heavier p block's d shells are correlated, and other cores are frozen. On 14 small reactions of ours, the local approximation was 0.014 eV (0.6% of their mean size) from canonical CCSD(T) on average, and at most 0.04 eV (3%), and bound every complex a little too weakly.", "water": "With outer waters, a water molecule's chemical potential is the step from (H₂O)₁₂ to (H₂O)₁₃, by the means of about 16 searches of each. Without them, it's that of one molecule in the continuum, at 55.34 mol/L.", "properties": "Charges, spins and Wiberg's bond orders are of ωB97M-V's orbitals in SMD, in intrinsic atomic orbitals that are built on the free atoms' Hartree–Fock orbitals. The frontier levels are that calculation's too, where the lowest empty one is often a diffuse state, and the dipole is about the centre of mass.", "tests": "Of 464 species that were searched again with twice the starts, 13 came out over 14 kJ/mol lower with outer waters, which is 2.5 powers of ten in a constant, and 13 as much higher. The largest fall was 25 kJ/mol. Of 925 searches of outer waters on ions that had several, 1 ended over 25 kJ/mol above their middle one, or the lower of two. Such a stray is left out, but wouldn't be noticed in a complex with a ligand, which nearly always has only one. In 189 reactions with no outer waters, ωB97M-V/def2-QZVPPD was 2.9 kJ/mol from the main method on average (4.2% of their free energies' mean size). In 189 reactions with no outer waters, ωB97M-V by Psi4 was 0.9 kJ/mol from the main method on average (1.3% of their free energies' mean size).", "runs": "The runs below include those on rival forms, whose warnings needn't apply to the forms that are used."}, "results": [{"model": "with 12 outer waters", "equation": "[Zn(H₂O)₆]²⁺ + C₂H₃O₃⁻ ⇌ [Zn(C₂H₃O₃)(H₂O)₄]⁺ + 2 H₂O", "known_error": "Against 553 binding constants that were measured, or follow from measured constants, ωB97M-V's values with 12 outer waters were 2.5 powers of ten off on average (50% of their mean size), with a mean error of +1.8. The other methods' average misses were: PBE0-D3(BJ) 3.3, r²SCAN-D4 2.9, CCSD(T) 2.5 (on 131). Between like-charged cases that differ only in the ion or the ligand, the 2741 changes were off by 67% of their measured mean size, and 92% of the 1754 of a power of ten or more had the right sign. Within one oxidation state, the 2708 changes were off by 67% of their measured mean size, and 92% of the 1736 of a power of ten or more had the right sign. The check of ωB97M-V, whose marks were 2 powers of ten, 50% and 85%, was missed. For the 172 with a ligand that we class, like this one, as binding by two donors, the mean error was +2.3, with a standard deviation of 1.8. For the 137 with this case's charges, the mean error was +1.3, with a standard deviation of 2.0. For the 45 with this ion, the mean error was +2.7, with a standard deviation of 2.1. For the 6 with this ligand, the mean error was +3.6, with a standard deviation of 1.6.", "scatter": "Independent searches of one solute's outer waters scatter by about 6 kJ/mol, which here is a standard deviation of about 1.3 in the value.", "log₁₀ K of binding": {"ωB97M-V": 6.0, "PBE0-D3(BJ)": 6.8, "r²SCAN-D4": 6.6, "CCSD(T)": 7.2}, "agreement": "The 4 methods agree in sign, and span 1.2, or 20% of ωB97M-V's value. They share the structures and the model of the water, whose errors aren't in that spread."}, {"model": "with no outer waters", "equation": "[Zn(H₂O)₆]²⁺ + C₂H₃O₃⁻ ⇌ [Zn(C₂H₃O₃)(H₂O)₄]⁺ + 2 H₂O", "known_error": "Against 553 binding constants that were measured, or follow from measured constants, ωB97M-V's values with no outer waters were 9.3 powers of ten off on average (185% of their mean size), with a mean error of +9.3. The other methods' average misses were: PBE0-D3(BJ) 10.0, r²SCAN-D4 10.1, LC-ωPBE-D3(BJ) 10.4, CCSD(T) 9.1 (on 188). Between like-charged cases that differ only in the ion or the ligand, the 2741 changes were off by 121% of their measured mean size, and 93% of the 1754 of a power of ten or more had the right sign. Within one oxidation state, the 2708 changes were off by 120% of their measured mean size, and 93% of the 1736 of a power of ten or more had the right sign. The check of ωB97M-V, whose marks were 2 powers of ten, 50% and 85%, was missed. For the 172 with a ligand that we class, like this one, as binding by two donors, the mean error was +9.8, with a standard deviation of 4.6. For the 137 with this case's charges, the mean error was +7.7, with a standard deviation of 4.2. For the 45 with this ion, the mean error was +8.0, with a standard deviation of 5.3. For the 6 with this ligand, the mean error was +5.4, with a standard deviation of 1.6.", "log₁₀ K of binding": {"ωB97M-V": 5.6, "PBE0-D3(BJ)": 5.4, "r²SCAN-D4": 5.3, "LC-ωPBE-D3(BJ)": 6.1, "CCSD(T)": 6.9}, "agreement": "The 5 methods agree in sign, and span 1.6, or 29% of ωB97M-V's value. They share the structures and the model of the water, whose errors aren't in that spread.", "in_another_continuum": {"ωB97M-V in C-PCM": 7.7}}], "free_energy's_parts_kJ_per_mol": {"ωB97M-V energy in a vacuum": -692.8, "ωB97M-V SMD solvation": 669.0, "B3LYP-D4 nuclear motion, with spin and symmetry": -8.4, "total with no outer waters": -32.2, "ωB97M-V change to the model with outer waters": -1.9, "total with 12 outer waters": -34.0}, "species": [{"species": "[Zn(H₂O)₆]²⁺", "spin": "singlet", "coordination_number": 6, "shape": "octahedral", "bonds_to_the_centre": [{"donor": "H₂O", "B3LYP-D4_lengths_Å": [2.12, 2.12, 2.121, 2.125, 2.128, 2.128], "ωB97M-V_bond_orders": [0.11, 0.11, 0.11, 0.11, 0.11, 0.11]}], "ωB97M-V_charges_e": {"Zn": 1.58, "H₂O, on average": 0.07}, "most_positive_proton": {"on": "O", "ωB97M-V_charge_e": 0.436, "B3LYP-D4_bond_length_Å": 0.971}, "ωB97M-V_levels_eV": {"highest filled": -12.048, "lowest empty": 0.319}, "ωB97M-V_dipole_D": 6.14, "ωB97M-V_SMD_solvation_energy_kJ_per_mol": -912.2, "CCSD_T1_diagnostic": 0.0096, "B3LYP-D4_zero_point_energy_kJ_per_mol": 382.4, "B3LYP-D4_symmetric_stretch_of_the_bonds_to_the_centre_cm⁻¹": 347, "symmetry_number": 24, "searched": {"relaxations by the learned potential": 264, "constitutions ranked by DFT": 9, "forms that DFT began to relax": 6}, "other_forms": [{"form": "[Zn(H₂O)₅]²⁺", "spin": "singlet", "shape": "trigonal bipyramidal", "donors": {"H₂O": 5}, "free_energy_above_it_with_no_outer_waters_kJ_per_mol": {"ωB97M-V": 15.4, "PBE0-D3(BJ)": 12.4, "r²SCAN-D4": 18.5, "LC-ωPBE-D3(BJ)": 10.0}}], "its_clusters_with_outer_waters": [{"hydrogen_bonds_given_to_the_outer_waters": 12, "hydrogen_bonds_taken_from_them": 5, "ωB97M-V_charge_on_them_e": 0.56, "B3LYP-D4_bonds_to_the_centre_Å": {"H₂O": [2.102, 2.126, 2.15, 2.161, 2.169, 2.171]}, "ωB97M-V_chemical_potential_less_that_with_no_outer_waters_kJ_per_mol": -14.2}, {"hydrogen_bonds_given_to_the_outer_waters": 12, "hydrogen_bonds_taken_from_them": 5, "ωB97M-V_charge_on_them_e": 0.54, "B3LYP-D4_bonds_to_the_centre_Å": {"H₂O": [2.125, 2.137, 2.139, 2.141, 2.162, 2.184]}, "ωB97M-V_chemical_potential_less_that_with_no_outer_waters_kJ_per_mol": -15.3}, {"hydrogen_bonds_given_to_the_outer_waters": 11, "hydrogen_bonds_taken_from_them": 4, "ωB97M-V_charge_on_them_e": 0.56, "B3LYP-D4_bonds_to_the_centre_Å": {"H₂O": [2.119, 2.123, 2.126, 2.138, 2.162, 2.198]}, "ωB97M-V_chemical_potential_less_that_with_no_outer_waters_kJ_per_mol": -17.9}]}, {"species": "C₂H₃O₃⁻", "spin": "singlet", "the_ligands'_movable_protons_are_on": {"alcohol O": 1}, "most_positive_proton": {"on": "O", "ωB97M-V_charge_e": 0.384, "B3LYP-D4_bond_length_Å": 0.979}, "ωB97M-V_most_negative_donor's_charge_e": -0.77, "ωB97M-V_levels_eV": {"highest filled": -9.663, "lowest empty": 1.121}, "ωB97M-V_dipole_D": 4.49, "ωB97M-V_SMD_solvation_energy_kJ_per_mol": -275.6, "CCSD_T1_diagnostic": 0.0161, "B3LYP-D4_zero_point_energy_kJ_per_mol": 140.9, "symmetry_number": 1, "searched": {"relaxations by the learned potential": 132, "constitutions ranked by DFT": 2, "forms that DFT began to relax": 1}, "its_clusters_with_outer_waters": [{"hydrogen_bonds_given_to_the_outer_waters": 0, "hydrogen_bonds_taken_from_them": 6, "ωB97M-V_charge_on_them_e": -0.37, "ωB97M-V_chemical_potential_less_that_with_no_outer_waters_kJ_per_mol": -4.8}, {"hydrogen_bonds_given_to_the_outer_waters": 1, "hydrogen_bonds_taken_from_them": 5, "ωB97M-V_charge_on_them_e": -0.29, "ωB97M-V_chemical_potential_less_that_with_no_outer_waters_kJ_per_mol": 5.3}, {"hydrogen_bonds_given_to_the_outer_waters": 1, "hydrogen_bonds_taken_from_them": 6, "ωB97M-V_charge_on_them_e": -0.34, "ωB97M-V_chemical_potential_less_that_with_no_outer_waters_kJ_per_mol": 8.6}]}, {"species": "[Zn(C₂H₃O₃)(H₂O)₄]⁺", "spin": "singlet", "coordination_number": 6, "shape": "octahedral", "opposite_each_other": ["H₂O and H₂O", "H₂O and alcohol OH of C₂H₃O₃", "H₂O and carboxyl O of C₂H₃O₃"], "bonds_to_the_centre": [{"donor": "carboxyl O of C₂H₃O₃", "B3LYP-D4_lengths_Å": [2.035], "ωB97M-V_bond_orders": [0.15]}, {"donor": "alcohol OH of C₂H₃O₃", "B3LYP-D4_lengths_Å": [2.154], "ωB97M-V_bond_orders": [0.1]}, {"donor": "H₂O", "B3LYP-D4_lengths_Å": [2.111, 2.12, 2.154, 2.164], "ωB97M-V_bond_orders": [0.11, 0.12, 0.1, 0.1]}], "ωB97M-V_charges_e": {"Zn": 1.57, "C₂H₃O₃": -0.84, "H₂O, on average": 0.07}, "the_ligands'_movable_protons_are_on": {"alcohol O, bound to the centre": 1}, "most_positive_proton": {"on": "O", "ωB97M-V_charge_e": 0.437, "B3LYP-D4_bond_length_Å": 0.971}, "ωB97M-V_levels_eV": {"highest filled": -10.19, "lowest empty": 0.381}, "ωB97M-V_dipole_D": 21.26, "ωB97M-V_SMD_solvation_energy_kJ_per_mol": -457.1, "CCSD_T1_diagnostic": 0.0126, "B3LYP-D4_zero_point_energy_kJ_per_mol": 403.3, "symmetry_number": 1, "searched": {"relaxations by the learned potential": 176, "constitutions ranked by DFT": 31, "forms that DFT began to relax": 9}, "other_forms": [{"form": "[Zn(C₂H₃O₃)(H₂O)₅]⁺", "spin": "singlet", "shape": "octahedral", "donors": {"carboxyl O of C₂H₃O₃": 1, "H₂O": 5}, "the_ligands'_movable_protons_are_on": {"alcohol O": 1}, "free_energy_above_it_with_no_outer_waters_kJ_per_mol": {"ωB97M-V": 4.4, "PBE0-D3(BJ)": 3.8, "r²SCAN-D4": 0.0, "LC-ωPBE-D3(BJ)": 9.2}}, {"form": "[Zn(C₂H₃O₃)(H₂O)₃]⁺", "spin": "singlet", "shape": "trigonal bipyramidal", "donors": {"alcohol OH of C₂H₃O₃": 1, "carboxyl O of C₂H₃O₃": 1, "H₂O": 3}, "the_ligands'_movable_protons_are_on": {"alcohol O, bound to the centre": 1}, "free_energy_above_it_with_no_outer_waters_kJ_per_mol": {"ωB97M-V": 6.1, "PBE0-D3(BJ)": 2.5, "r²SCAN-D4": 8.8, "LC-ωPBE-D3(BJ)": 0.2}}], "B3LYP-D4_harmonic_wavenumbers_cm⁻¹": "82i 43 65 70 85 103 110 118 120 124 135 138 157 166 200 211 243 290 292 310 336 395 410 413 424 431 537 546 550 576 579 584 708 920 1005 1064 1183 1265 1364 1412 1452 1573 1582 1584 1586 1635 3063 3124 3746 3747 3750 3752 3781 3820 3821 3826 3828", "B3LYP-D4_atoms_Å": "Zn 0.000 0.000 0.000; O 0.875 0.130 -1.965; C 1.876 1.147 -2.060; C 1.825 2.068 -0.840; O 1.066 1.729 0.130; O 2.537 3.087 -0.860; H 2.880 0.695 -2.102; H 1.722 1.749 -2.968; O -0.788 0.109 1.956; O -1.773 1.004 -0.699; O 1.657 -1.189 0.723; O -0.978 -1.829 -0.435; H -0.993 -0.750 2.361; H 2.274 -1.446 0.018; H -1.882 0.968 -1.663; H -1.634 -1.773 -1.150; H 1.182 -0.692 -2.377; H -0.379 -2.550 -0.690; H 1.422 -2.019 1.169; H -0.204 0.558 2.589; H -2.608 0.669 -0.334", "forms_compared_with_outer_waters": {"about": "Each is from its own search, and as DFT left it. Their free energies are by ωB97M-V and the learned potential's vibrations, and are unsure by about 10 kJ/mol. ", "forms": [{"form": "[Zn(C₂H₃O₃)(H₂O)₄]⁺", "spin": "singlet", "shape": "octahedral", "donors": {"alcohol OH of C₂H₃O₃": 1, "carboxyl O of C₂H₃O₃": 1, "H₂O": 4}, "the_ligands'_movable_protons_are_on": {"alcohol O, bound to the centre": 1}, "free_energy_kJ_per_mol": 0}, {"form": "[Zn(C₂H₃O₃)(H₂O)₅]⁺", "spin": "singlet", "shape": "octahedral", "donors": {"carboxyl O of C₂H₃O₃": 1, "H₂O": 5}, "the_ligands'_movable_protons_are_on": {"alcohol O": 1}, "free_energy_kJ_per_mol": 11}]}, "its_clusters_with_outer_waters": [{"hydrogen_bonds_given_to_the_outer_waters": 8, "hydrogen_bonds_taken_from_them": 4, "ωB97M-V_charge_on_them_e": 0.34, "B3LYP-D4_bonds_to_the_centre_Å": {"carboxyl O of C₂H₃O₃": [2.081], "alcohol OH of C₂H₃O₃": [2.122], "H₂O": [2.107, 2.13, 2.16, 2.175]}, "ωB97M-V_chemical_potential_less_that_with_no_outer_waters_kJ_per_mol": -32.7}], "the_first_cluster's_B3LYP-D4_atoms_Å": "Zn 0.000 0.000 0.000; O 0.969 0.017 -1.888; C 2.034 0.944 -2.001; C 2.028 1.911 -0.822; O 1.222 1.679 0.138; O 2.821 2.877 -0.858; H 3.009 0.430 -2.007; H 1.950 1.532 -2.930; O -0.787 0.353 1.947; O -1.556 1.196 -0.937; O 1.482 -1.354 0.797; O -1.228 -1.687 -0.298; H -1.197 -0.451 2.304; H 2.404 -0.979 0.738; H -2.144 0.624 -1.476; H -1.846 -1.539 -1.055; H 1.136 -0.826 -2.405; H -0.688 -2.478 -0.517; H 1.342 -1.561 1.757; H -0.057 0.595 2.594; H -2.114 1.654 -0.272; O 1.113 0.952 3.697; H 0.810 1.832 4.030; H 2.006 1.136 3.312; O -2.756 -0.864 -2.388; H -3.693 -1.087 -2.489; H -2.303 -1.209 -3.195; O 3.586 1.576 2.680; H 4.267 1.630 3.368; H 3.488 2.501 2.321; O 1.192 -2.254 -3.187; H 0.331 -2.235 -3.660; H 1.060 -2.850 -2.415; O -1.288 -1.905 -4.482; H -1.179 -1.297 -5.232; H -1.685 -2.702 -4.867; O -2.466 2.440 1.339; H -3.319 2.535 1.788; H -2.010 1.678 1.764; O 0.018 3.788 1.481; H 0.509 3.061 1.030; H -0.919 3.512 1.414; O 3.936 -0.275 0.700; H 4.638 -0.888 0.964; H 3.894 0.400 1.423; O 3.206 4.007 1.568; H 2.347 4.336 1.879; H 3.024 3.661 0.653; O 0.390 3.542 4.182; H 0.242 3.686 3.211; H -0.467 3.717 4.599; O 1.083 -1.830 3.455; H 1.104 -0.904 3.778; H 1.820 -2.273 3.902; O 0.813 -3.490 -0.749; H 0.968 -4.373 -0.383; H 1.236 -2.846 -0.129"}], "run_times": ["a search by a learned potential (OrbMol-v2, with a cheap continuum), with single points by B3LYP-D4 in C-PCM water in PySCF, 3 runs (3 to 22 atoms): 18 to 226 s each on 8 vCPUs (AMD EPYC).", "relaxation of the likeliest forms by B3LYP-D4 in C-PCM water, in PySCF, 3 runs (19 to 24 atoms): 159 to 741 s each on 8 vCPUs (AMD EPYC).", "a search by a learned potential (OrbMol-v2, with a cheap continuum), with single points and forces by B3LYP-D4 in C-PCM water in PySCF, 2 runs (19 to 24 atoms): 164 to 780 s each on 8 vCPUs (AMD EPYC).", "relaxation of the likeliest forms by B3LYP-D4 in C-PCM water, in PySCF, 2 runs (3 to 8 atoms): 17 to 38 s each on 4 vCPUs (AMD EPYC).", "vibrations by B3LYP-D4 in C-PCM water, in PySCF, 2 runs (3 to 8 atoms): 5 to 54 s each on 4 vCPUs (AMD EPYC, Intel Xeon).", "def2-TZVPD single points in PySCF, in four functionals in SMD water, and in ωB97M-V also in C-PCM and a vacuum, 9 runs (3 to 24 atoms): 11 to 855 s each on 4 vCPUs (AMD EPYC).", "vibrations by B3LYP-D4 in C-PCM water, in PySCF, 5 runs (16 to 24 atoms): 155 to 640 s each on 16 vCPUs (AMD EPYC).", "a search of outer waters by a learned potential (OrbMol-v2, with a cheap continuum), 8 runs (44 to 60 atoms): 566 to 1,358 s each on 32 vCPUs (AMD EPYC).", "relaxation with outer waters by B3LYP-D4 in C-PCM water, in PySCF, 8 runs (44 to 60 atoms): 352 to 1,367 s each on 16 vCPUs (AMD EPYC).", "vibrations with outer waters by B3LYP-D4 in C-PCM water, in PySCF, 12 runs (44 to 57 atoms): 1,260 to 2,499 s each on 32 vCPUs (AMD EPYC, Intel Xeon).", "def2-TZVPD single points in PySCF, in three functionals in SMD water, 6 runs (44 to 55 atoms): 666 to 1,275 s each on 16 vCPUs (AMD EPYC, Intel Xeon).", "def2-TZVPD single points in PySCF, in three functionals in SMD water, 2 runs (57 to 60 atoms): 823 to 899 s each on 32 vCPUs (AMD EPYC)."]}